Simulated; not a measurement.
{"formula": "Zn3BeS4", "space_group": "I-42m", "property": "point defect", "of": {"defect": "Er on Zn's site", "site": ["Zn", "2a", 0, 0, 0]}, "method": {"name": "r²SCAN supercell at one k-point, searched from several starting structures in PBEsol, corrected for its size, and set against HSE06's band edges, with the 4f electrons of Er held in the core, as many as Er³⁺ has", "program": "VASP 6.6.1, with our DFT code for the band edges and the permittivity, and pydefect 0.10.1 for the correction", "known_error": "This sort of defect wasn't checked systematically, but donors' levels deeper than 0.1 eV were 0.4 eV from measured ones on average, and anion vacancies' 0.6 eV; any level at which the 4f shell of Er gains or loses an electron is missing, and so is any charge that needs one; formation energies were 0.5 eV off for Schottky and Frenkel pairs, nearly all in halides, and a like calculation of neutral oxygen vacancies was 0.8 eV off."}, "notes": ["The remaining notes are on the crystal's structure and ground state.", "The gap in r²SCAN is typically 20 to 30% too narrow, by our tests."], "caution": "Some of these results are doubtful; see the notes after them.", "structure": {"cell": {"a": 5.262, "c": 10.485}, "sites": [["Zn", "2a", 0, 0, 0], ["Zn", "4d", 0, 0.5, 0.25], ["Be", "2b", 0, 0, 0.5], ["S", "8i", 0.2329, 0.2329, 0.382]], "relaxed_in": "r²SCAN", "starting_structure": "a calculated one from the Alexandria database"}, "values": {"host_band_gap_eV": 4.0, "stable_charges": [1, 0, -1], "transition_levels": [{"charges": "+1/0", "above_valence_band_eV": 3.35, "below_conduction_band_eV": 0.65, "kind": "electron localised at the defect"}, {"charges": "0/-1", "above_valence_band_eV": null, "below_conduction_band_eV": null}], "formation_energy_with_fermi_level_at_valence_band_top_eV": {"+1": -0.56, "0": 2.79, "-1": 6.31, "-2": 10.7, "-3": 14.64}, "formation_energy_with_fermi_level_in_mid_gap_eV": 1.44, "growth_for_these_energies": {"favours_the_defect": "most", "chemical_potentials_from_elements_at_0_K_eV": {"Er": -3.07, "Zn": 0.0}, "in_equilibrium_with": ["the phases into which the crystal would decompose, in its place", "elemental Zn", "solid BeS from the Materials Project", "solid Er₂S₃ (structure by analogy)"]}, "unpaired_electrons_outside_4f_shells": {"+1": 0, "0": 1, "-1": 0}, "capture_of_a_carrier": {"charge_before": 0, "captures": "hole", "zero_phonon_line_eV": 3.35, "relaxation_energy_eV": 0.27, "mean_phonon_energy_meV": 37, "huang_rhys_factor": 7.4, "classical_barrier_to_nonradiative_capture_eV": 8.61, "emission_peak_if_radiative_eV": 3.08, "emission_width_at_300_K_eV": 0.3}}, "ground_state": {"method": "r²SCAN", "program": "our DFT code", "energy_above_hull_meV_per_atom": 12, "magnetic_order": "none"}, "notes_on_the_results": {"notes": ["Charges from +1 to −3 were calculated, in a supercell of 48 atoms whose images lie 9.8 Å apart. There, at one mean-value k-point, away from Γ, VASP relaxed 16 defect structures with PBEsol, and then, with r²SCAN, the best at each charge that the defect held. A relaxation stops, often at its first step in the second functional, once it is predicted to gain under 4 meV more in the first or 8 meV in the second, and that gain is counted. One that runs out of steps may have up to 50 meV left. The size correction (after Kumagai and Oba) uses a static permittivity of 8.2 to 8.3 by axis. Of two sites it is on the one that is lowest at a charge of +1, by 0.18 eV in PBEsol. Its other charges were started only there, and on another site its levels may differ.", "Aligned by the mean electrostatic potential, HSE06's valence-band top lies 0.46 eV below r²SCAN's, and its conduction-band bottom 0.16 eV above r²SCAN's, whose gap is 3.38 eV with the supercell's settings. Unless it is said below, a deep level stays put while those edges move, so its depth changes by that edge's shift.", "At the level (+1/0) the electron is localised on a single Er (one with 4 S neighbours). Its energy is taken from the orbital that it fills, in the distorted cell with that orbital empty, since r²SCAN would spread it out, and moves with the conduction-band bottom from r²SCAN to HSE06. The level (0/−1) isn't settled, since if the localised electron comes out too deep, it comes out too near the conduction band. The crossing (+1/−1) doesn't depend on that, and lies 3.44 eV above the valence-band top.", "At a charge of +1, it has 4 S at 2.55 Å, where Zn had 4 S at 2.34 Å. At a charge of −1, it has 4 S at 2.56 to 2.67 Å and 2 Zn at 2.92 to 2.96 Å, where Zn had 4 S at 2.34 Å, and 2 Zn atoms have moved 0.7 to 0.8 Å towards the defect's site. At a charge of 0 the defect has the localised electron. 76% of its orbital is on one Er. The Er's 4 bonds to S, of 2.55 Å, lengthen by between 0.02 and 0.05 Å.", "At a charge of −3 it or the atoms near it can rearrange, but the best such structure that was found misses being stable by 0.33 eV where it comes nearest: it has 4 S at 2.56 to 2.68 Å and 4 Zn at 2.84 to 3.03 Å, where Zn had 4 S at 2.34 Å, and lies 0.3 Å off the site, and 2 Zn atoms have moved 0.9 to 1.0 Å towards the defect's site.", "These energies put the crystal 12 meV per atom above its competing phases of other formulas, which is within the functional's error, so it is taken as level with them, which narrows the chemical potentials' range or fixes them.", "At a charge of 0 the defect can capture a hole from the valence-band top, which frees 3.35 eV. The atoms then move, by 2.2 amu^½ Å in mass-weighted distance, and give 0.27 eV to phonons, so the emission peaks at 3.08 eV. Of that relaxation, 0.13 eV is the correction for the cell's size, mostly for the ions' polarisation beyond it. The motion and its forces are only those within the cell. By the forces that set off that motion, the phonons' mean energy is 37 meV, and so the Huang–Rhys factor is 7.4. That makes the band 0.24 eV wide at half its height in the cold, and 0.30 eV at 300 K. The two states' parabolas cross 8.6 eV up, which is the classical barrier to capture without light. Any error in HSE06's gap passes into these energies. Stiff modes rule the phonons' mean energy, so the Huang–Rhys factor is a lower bound. This isn't the light of a transition within Er's own d or f shells, which wasn't calculated. In our tests in GaN, this method's emission peaks were 0.15 to 0.9 eV too low.", "At a charge of −3 at least one starting structure didn't settle, or rearranged the whole cell, and is left out. The 4f electrons of Er are held in the core, so any band edge, level or trapping that they would bring is left out.", "These numbers aren't settled, and are only for information. Counted from the valence-band top, the runs put the level (0/−1) at 3.52 eV.", "With the Fermi level less than 0.56 eV above the valence-band top its energy is below zero, so it would form until it had pushed the Fermi level back.", "The charge 0 is stable by only 0.09 eV, which is within this method's error, so it may not be stable at all. Only the nearest neighbours are listed, so longer bonds may be left out. HSE06 often makes so wide a gap too narrow, by a few tenths of an eV or, in the widest, by over 2 eV, so levels may lie further from one edge or both than is given, and one just inside the true gap may be missed. The edges' error also passes into the formation energies of charged states, and of those with a shallow or localised carrier."]}, "run_times": {"this_property": ["Our DFT code, r²SCAN single point (8 atoms, 75 k-points): 5 s on 4 vCPUs (AMD EPYC).", "Our DFT code, HSE06 single point with band energies (8 atoms, 32 k-points, bands at 1 k-point): 16 s on 16 vCPUs (AMD EPYC).", "Our DFT code, r²SCAN single point with band energies (8 atoms, 147 k-points, bands at 4 k-points): 6 s on 4 vCPUs (AMD EPYC).", "Our DFT code, r²SCAN DFPT Γ-point phonons, permittivity and Born charges with their ground state (8 atoms, 75 k-points, further k-points of its own for the field's response): 39 s on 4 vCPUs (AMD EPYC).", "pydefect, finite-size charge corrections, 22 runs: 1 to 4 s each on 4 vCPUs (AMD EPYC), summing to 58 s.", "Its runs, timed or not, include those on the perfect crystal, and any on an element, but not those behind its hull of competing phases."]}}